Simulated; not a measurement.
{"subject": "Segregation of Si in place of Al to the Σ7 (321)[-111] symmetric tilt boundary of NiAl (CsCl type)", "series": ["Guests in place of Al at the Σ7 (321)[-111] symmetric tilt boundary of NiAl (CsCl type), in which the guest changes", "Si in place of Al at the grain boundaries of NiAl (CsCl type), in which the boundary changes"], "method": "Plane-wave PAW r²SCAN, at a cutoff of 480 eV, with no spin–orbit coupling, zero-point energy or entropy. The periodic cell has 204 sites and one guest for every 0.92 nm² of the boundary, 9.1 Å from its images. Its size is fixed, and its second boundary, whose atoms are held, is 13.2 Å away. The learned potential PET-MAD proposed forms at the boundary from 57 starts. r²SCAN relaxed 7 of those forms, mostly the likeliest to be lowest. The perfect crystal, in a cell of 128 sites, was searched likewise. Throughout, the perfect crystal included, the guest replaces one Al atom. It may prefer another sort of site, which isn't compared here. A guest beside a vacancy wasn't tried, and a large one may lie lower there. Relaxations ran to 0.015 eV/Å, looser than the program's default, on 4 k-points with a Gaussian smearing of 0.25 eV. Each energy is a single point on 24 k-points, at a smearing of 0.15 eV, with a search for lower electronic states, extrapolated to no smearing. In those the program solves a few k-points and interpolates to the rest, which isn't its default, and the search's trials take a coarser mesh. The other cells' meshes are about as dense. The other methods are such single points on r²SCAN's lowest structures, scaled to their own volume of NiAl: PBEsol (360 eV, lengths × 0.9993) and RPBE (360 eV, lengths × 1.0186). Neighbours are an element's atoms up to 1.25 times as far as its nearest. A segregation energy is a form's energy less that of the guest's lowest form in the perfect crystal, so a negative one means that the boundary binds it. Whether the guest would dissolve or precipitate isn't tested.", "known_errors": "In our tests on 6 cases in conducting compounds, twice the area moved the lowest segregation energy by 0.03 eV on average (3% of the mean size, and at most 0.05 eV), and the change in the work of separation by 0.02 eV on average (2% of the mean size, and at most 0.03 eV). Harder searches on other potentials found a form over 0.05 eV lower, in the bulk or at the boundary, in 1 of 20 random cases, and on the faces in 1 of 20. The wider cells were of NiAl, RuAl and TiN, the searches were in those, ZrN and TaN, and neither had a silicide or an antisite.", "lab_check": "Too few measurements could be compared to pass or fail our segregation energies in conducting compounds. Against the only one, a loosely measured free energy in NiAl, r²SCAN bound the guest too strongly, by 438% of the measured size.", "clean_boundary": {"method": "r²SCAN", "crystal": "CsCl type", "sigma": 7, "disorientation_deg": 38.21, "energy_J_m2": 1.101, "excess_volume_A": 0.23, "work_of_separation_J_m2": 3.0, "roomiest_hole_radius_A": 1.91, "roomiest_hole_radius_in_the_bulk_A": 1.6, "repeat_in_coincidence_cells": 1, "found_by": "A search of 787 trials on interatomic potentials, ranked by the learned PET-MAD, varied the grains' slide, the boundary's number of atoms and its repeat, at the crystal's composition. r²SCAN relaxed the lowest candidates, and this is the lowest of those that ended soundly, or the simplest that ties with it."}, "in_the_perfect_crystal": [{"form": "in place of Al", "r²SCAN": {"site_without_the_guest": {"neighbours": "8 Ni at a mean 2.48 Å and 6 Al at a mean 2.86 Å", "Voronoi_volume_A3": 11.7}, "guest_to_neighbours_A": {"Ni": [2.4, 2.4, 2.4, 2.4, 2.4, 2.4, 2.4, 2.4], "Al": [2.89, 2.89, 2.89, 2.89, 2.89, 2.89]}, "guest_Voronoi_volume_A3": 11.0, "largest_move_of_the_host_A": 0.08, "guest_Bader_charge_e": 0.16}}], "at_the_boundary": [{"form": "in place of Al, 1.5 Å from the plane (the tightest site)", "such_places_per_nm2": 3.26, "r²SCAN": {"site_without_the_guest": {"neighbours": "7 Ni at a mean 2.41 Å and 5 Al at a mean 2.74 Å", "Voronoi_volume_A3": 11.3}, "guest_to_neighbours_A": {"Ni": [2.29, 2.3, 2.31, 2.32, 2.33, 2.43, 2.46], "Al": [2.64, 2.66, 2.73, 2.85, 2.86]}, "guest_Voronoi_volume_A3": 10.7, "largest_move_of_the_host_A": 0.16, "guest_Bader_charge_e": -0.06, "segregation_energy_eV": -0.53}}, {"form": "in place of Al, 0.6 Å from the plane", "such_places_per_nm2": 3.26, "r²SCAN": {"site_without_the_guest": {"neighbours": "7 Ni at a mean 2.46 Å and 6 Al at a mean 2.88 Å", "Voronoi_volume_A3": 12.3}, "guest_to_neighbours_A": {"Ni": [2.29, 2.3, 2.38, 2.42, 2.44, 2.44, 2.46], "Al": [2.63, 2.76, 2.77, 2.9, 3.04]}, "guest_Voronoi_volume_A3": 11.6, "largest_move_of_the_host_A": 0.52, "guest_Bader_charge_e": 0.0, "segregation_energy_eV": -0.3}}, {"form": "in place of Al, 0.5 Å from the plane", "such_places_per_nm2": 3.26, "r²SCAN": {"site_without_the_guest": {"neighbours": "7 Ni at a mean 2.47 Å and 6 Al at a mean 2.85 Å", "Voronoi_volume_A3": 12.1}, "guest_to_neighbours_A": {"Ni": [2.28, 2.3, 2.34, 2.38, 2.4, 2.47, 2.48], "Al": [2.69, 2.79, 2.83, 2.84, 2.98, 3.08]}, "guest_Voronoi_volume_A3": 11.2, "largest_move_of_the_host_A": 0.18, "guest_Bader_charge_e": 0.09, "segregation_energy_eV": -0.21}}, {"form": "in place of Al, 2.1 Å from the plane", "such_places_per_nm2": 3.26, "r²SCAN": {"site_without_the_guest": {"neighbours": "7 Ni at a mean 2.46 Å and 6 Al at a mean 2.81 Å", "Voronoi_volume_A3": 11.9}, "guest_to_neighbours_A": {"Ni": [2.31, 2.35, 2.36, 2.36, 2.4, 2.46, 2.46], "Al": [2.68, 2.75, 2.82, 2.84, 2.92, 2.94]}, "guest_Voronoi_volume_A3": 11.2, "largest_move_of_the_host_A": 0.09, "guest_Bader_charge_e": -0.01, "segregation_energy_eV": -0.16}}, {"form": "in place of Al, 2.8 Å from the plane", "such_places_per_nm2": 3.26, "r²SCAN": {"site_without_the_guest": {"neighbours": "8 Ni at a mean 2.50 Å and 6 Al at a mean 2.87 Å", "Voronoi_volume_A3": 12.0}, "guest_to_neighbours_A": {"Ni": [2.29, 2.32, 2.37, 2.4, 2.4, 2.4, 2.41, 2.45], "Al": [2.79, 2.84, 2.87, 2.88, 2.96, 3.05]}, "guest_Voronoi_volume_A3": 10.8, "largest_move_of_the_host_A": 0.57, "guest_Bader_charge_e": 0.25, "segregation_energy_eV": -0.12}}, {"form": "in place of Al, 1.1 Å from the plane", "such_places_per_nm2": 3.26, "r²SCAN": {"site_without_the_guest": {"neighbours": "8 Ni at a mean 2.52 Å and 6 Al at a mean 3.00 Å", "Voronoi_volume_A3": 12.7}, "guest_to_neighbours_A": {"Ni": [2.35, 2.4, 2.4, 2.41, 2.42, 2.43, 2.48, 2.49], "Al": [2.86, 2.89, 2.94, 2.96, 2.99, 3.49]}, "guest_Voronoi_volume_A3": 11.6, "largest_move_of_the_host_A": 0.36, "guest_Bader_charge_e": 0.2, "segregation_energy_eV": -0.05}}, {"form": "in place of Al, 1.8 Å from the plane (the roomiest site)", "such_places_per_nm2": 3.26, "r²SCAN": {"site_without_the_guest": {"neighbours": "7 Ni at a mean 2.55 Å and 7 Al at a mean 2.99 Å", "Voronoi_volume_A3": 13.5}, "guest_to_neighbours_A": {"Ni": [2.33, 2.35, 2.4, 2.44, 2.46, 2.48, 2.48], "Al": [2.75, 2.79, 2.9, 2.92, 2.95, 3.41]}, "guest_Voronoi_volume_A3": 12.5, "largest_move_of_the_host_A": 0.64, "guest_Bader_charge_e": 0.08, "segregation_energy_eV": 0.09}}], "lowest_form": {"segregation_energy_eV": {"r²SCAN": -0.53, "PBEsol": -0.49, "RPBE": -0.48}, "agreement": "The methods agree on the sign. In r²SCAN, PBEsol and RPBE the boundary binds the guest. They span 0.05 eV, or 9% of the largest."}, "cohesion": {"method": "The cell is parted at the weakest cut that was found for the clean boundary (others may be as weak) by 13 Å of vacuum, with a dipole correction, and relaxed. The change in the work of separation is the guest's energy on the faces less that in its lowest form at the boundary (Rice and Wang's measure), so a positive one strengthens it and a negative one embrittles it. This is ideal brittle parting, with no plasticity, and it matters only as far as the guest gathers there. r²SCAN relaxed 4 of the potential's forms on the faces.", "lab_check": "Too few measurements could be compared to pass or fail our changes to cohesion in conducting compounds. r²SCAN had the right sign for 0 of 2 guests that mechanical tests find to strengthen NiAl's boundaries, or for 2 of 2 with the guest left where the cut finds it. No other compound was checked.", "with_the_guest_in_its_lowest_form_on_or_just_under_either_face": {"form": "in place of Al, in the outermost plane of a face that ends in Al and Ni", "r²SCAN": {"site_without_the_guest": {"neighbours": "5 Ni at a mean 2.47 Å and 3 Al at a mean 2.82 Å"}, "guest_to_neighbours_A": {"Ni": [2.35, 2.36, 2.36, 2.42, 2.42], "Al": [2.72, 2.75, 2.81]}, "largest_move_of_the_host_A": 0.11, "guest_Bader_charge_e": -0.09, "change_in_work_function_eV": 0.07, "segregation_energy_eV": -0.5}, "change_in_work_of_separation_eV_per_guest": {"r²SCAN": 0.04, "PBEsol": 0.1, "RPBE": -0.02}, "at_this_coverage": {"r²SCAN": {"J_m2": 0.01, "percent_of_the_clean_work": 0.2}}, "agreement": "In PBEsol it raises the work of separation of the boundary. In r²SCAN and RPBE the value is within 0.05 eV of zero. They span 0.12 eV, or 120% of the largest."}, "with_the_guest_left_where_that_cut_finds_it": {"form": "in place of Al, 0.8 Å beneath the outermost plane of a face that ends in Al and Ni, though open to the vacuum", "r²SCAN": {"site_without_the_guest": {"neighbours": "6 Ni at a mean 2.49 Å and 4 Al at a mean 2.88 Å"}, "guest_to_neighbours_A": {"Ni": [2.27, 2.36, 2.4, 2.41, 2.42, 2.46], "Al": [2.82, 2.82, 2.84, 2.93]}, "largest_move_of_the_host_A": 0.11, "guest_Bader_charge_e": 0.08, "change_in_work_function_eV": 0.01, "segregation_energy_eV": -0.35}, "change_in_work_of_separation_eV_per_guest": {"r²SCAN": 0.19, "PBEsol": 0.21, "RPBE": 0.13}, "at_this_coverage": {"r²SCAN": {"J_m2": 0.03, "percent_of_the_clean_work": 1.1}}, "agreement": "The methods agree on the sign. In r²SCAN, PBEsol and RPBE it raises the work of this parting, which isn't the easiest. They span 0.08 eV, or 38% of the largest."}}, "structure": {"about": "The lowest form at the boundary, relaxed in r²SCAN, in Å, from the guest outwards. The boundary is normal to z.", "cell": [[8.267, -6.186, 0.0], [6.614, 6.186, 0.0], [0.0, 0.0, 26.488]], "atoms": "Si 0.00 0.00 0.00; Ni 0.92 -0.13 2.09; Ni 0.96 -2.07 0.26; Ni -0.93 -0.41 -2.07; Ni 0.80 1.76 -1.29; Ni -0.74 1.95 1.03; Ni -2.43 0.05 0.00; Ni 2.46 0.06 0.01; Al -1.53 -0.21 2.14; Al 1.57 -0.50 -2.08; Al -1.55 -2.23 -0.30; Al -1.67 1.95 -1.25; Al 1.68 2.06 1.04; Ni -0.73 -2.51 2.73; Al 0.00 -2.61 -2.77; Al -0.04 1.35 -3.58; Ni -0.60 1.56 3.59; Al 0.09 3.96 -0.31; Al -3.38 -0.48 -2.08; Al 1.75 -2.46 2.64; Al -3.30 2.03 1.04; Al 3.30 1.93 -1.23; Al 3.42 -0.20 2.14; Al 3.37 -2.22 -0.31; Al 0.01 -4.15 1.03; Al 1.84 1.53 3.65; Al 0.12 -0.71 4.31; Ni 0.76 -0.87 -4.32; Ni -3.94 -2.13 0.19; Ni 2.44 1.38 -3.52; Ni 3.99 -0.42 -2.12; Ni -4.00 -0.15 2.14; Ni -2.43 -2.63 -2.79; Ni -2.51 1.39 -3.52; Ni -0.78 3.55 -2.81; Ni 2.52 -2.63 -2.83; Ni -2.31 4.03 0.17; Ni -0.83 -4.37 -1.32; Ni 0.93 3.69 2.72; Ni -4.13 1.83 -1.31; Al 1.65 -4.24 -1.23; Al -1.71 -0.86 -4.35; Ni 4.20 2.00 1.07; Al -1.55 3.72 2.60; Al 1.66 3.57 -2.74; Al -3.21 -2.46 2.63; Al 4.95 -0.01 0.00; Al -4.96 0.01 0.00; Ni -2.37 -0.74 4.30; Ni 2.53 -4.16 1.06; Al -3.12 1.53 3.66; Ni 2.58 -0.74 4.29; Al 3.25 -0.85 -4.38; Al -3.31 3.59 -2.76; Ni 4.23 -2.50 2.72; Ni 4.37 1.56 3.60; Ni 1.00 -2.89 5.05; Al 0.19 -4.66 3.66; Ni -0.86 0.91 -5.86; Ni 0.79 -4.80 -3.53; Ni -0.84 -3.08 -5.12; Al -1.49 -2.89 5.08; Ni 0.82 3.11 -5.11; Al 0.16 3.30 5.08; Ni 0.96 1.08 5.88; Ni -4.20 -0.87 -4.31; Al -1.50 1.07 5.84; Al 1.61 0.90 -5.86; Al 1.63 -3.06 -5.09; Ni 0.83 -6.14 0.00; Al -1.67 3.12 -5.09; Al 4.92 1.35 -3.58; Ni 5.91 -0.16 2.14; Al -4.99 1.35 -3.57; Ni -5.92 -0.43 -2.12; Ni -2.30 3.30 5.05; Al -4.84 -0.71 4.32; Ni 2.66 3.30 5.05; Al 5.08 -0.72 4.32; Ni -0.69 -1.13 6.59; Al -0.03 -1.30 -6.63; Ni -5.55 1.56 3.59; Al 3.47 -2.89 5.08; Al -3.32 -3.06 -5.08; Al -3.35 0.90 -5.86; Al -6.50 -0.19 2.14; Al 3.46 1.07 5.84; Al 6.54 -0.48 -2.09; Al -0.06 5.33 -4.37; Al 1.79 -1.13 6.61; Ni -0.72 5.44 4.29; Ni -4.00 1.08 5.88; Ni 2.45 -1.30 -6.65; Ni -2.51 -1.30 -6.64; Ni 4.10 0.91 -5.87; Ni 5.72 -0.86 -4.33; Ni 4.12 -3.08 -5.11; Al -3.17 -1.13 6.61; Al -0.04 2.68 -7.40; Al -0.04 -5.29 -5.86; Ni -0.69 2.85 7.38; Ni 4.27 -1.13 6.60; Al 1.80 -5.11 5.84; Al 0.14 -3.33 7.38; Al 1.80 2.86 7.38; Al 0.12 0.63 8.16; Ni 0.80 -3.51 -7.36; Ni 2.45 2.68 -7.36; Ni -2.51 2.67 -7.36; Ni 0.76 0.46 -8.19; Ni -0.85 4.89 -6.65; Ni -5.82 0.91 -5.86; Al -1.71 0.45 -8.16; Al -1.70 -3.50 -7.40; Al 4.93 -1.30 -6.63; Al -4.99 -1.30 -6.63; Ni 5.92 1.08 5.88; Ni -2.34 -3.34 7.38; Al -1.52 5.05 6.61; Ni -2.37 0.65 8.13; Ni 2.62 -3.34 7.38; Al -3.16 2.86 7.38; Ni 2.59 0.65 8.13; Ni -5.65 -1.13 6.59; Al 3.25 0.46 -8.17; Al 3.26 -3.50 -7.40; Ni 1.01 -1.56 8.92; Al -1.49 -1.57 8.87; Ni -0.81 -1.69 -8.95; Ni -4.20 0.46 -8.19; Al 1.65 -1.72 -8.93; Al -4.84 0.63 8.16; Al 5.08 0.63 8.16; Al 3.47 -1.57 8.87; Al -3.31 -1.72 -8.92; Ni 0.94 -5.53 8.13; Ni -3.95 -1.56 8.92; Ni -0.95 2.19 -9.65; Al 1.57 2.22 -9.58; Al 0.17 4.62 8.87; Ni 5.72 0.46 -8.20; Ni 4.15 -1.69 -8.95; Ni 0.97 2.37 9.71; Ni 0.84 4.50 -8.94; Al -1.51 2.41 9.67; Al -1.66 4.47 -8.92; Ni -2.30 4.63 8.92; Al -0.08 -3.96 -9.59; Al -3.39 2.22 -9.58; Ni -0.69 -3.82 9.71; Ni -0.77 0.21 10.43; Al 1.79 -3.78 9.67; Al 3.45 2.41 9.67; Al -6.67 0.46 -8.17; Al 0.01 0.02 -10.64; Al 1.75 0.18 10.49; Ni 4.01 2.19 -9.65; Ni 2.35 -4.00 -9.65; Ni -3.99 2.37 9.71; Ni -2.47 0.07 -10.53; Ni 2.49 0.07 -10.53; Al -3.21 0.18 10.49; Ni 4.19 0.21 10.43; Al 0.18 -1.95 11.15; Ni 0.81 -2.28 -11.10; Al -1.66 -2.24 -11.10; Ni -2.24 -2.00 11.12; Ni 2.72 -2.00 11.12; Al -4.95 0.02 -10.64; Al 4.97 0.02 -10.64; Al -0.01 3.95 -11.10; Al 3.30 -2.24 -11.10; Ni -0.59 4.19 11.12; Ni -5.73 0.21 10.43; Ni -2.49 3.90 -11.10; Ni -4.15 -2.28 -11.10; Al 0.10 1.84 12.01; Ni 0.84 -6.12 -10.53; Al -4.78 -1.95 11.15; Ni -2.39 1.94 11.93; Ni -0.79 1.76 -12.17; Ni 2.57 1.94 11.93; Al 5.14 -1.95 11.15; Al 1.74 1.73 -12.21; Al 6.71 0.18 10.49; Ni 0.92 -4.25 11.93; Al -3.22 1.73 -12.21; Al -1.55 -4.35 12.01; Ni 4.17 1.76 -12.17; Al 0.09 -4.46 -12.21; Al -1.63 -0.20 12.94; Al -4.86 1.84 12.01; Ni 0.76 -0.27 -13.09; Ni 2.52 -4.43 -12.17; Al 3.33 -0.20 12.94; Ni -0.72 -2.47 -13.24; Al 1.76 -2.42 -13.24; Ni -4.20 -0.27 -13.09; Ni 0.93 3.72 -13.24; Al -3.20 -2.42 -13.24; Al -1.54 3.77 -13.24; Ni 4.24 -2.47 -13.24; Ni 5.72 -0.27 -13.09; Al -6.59 -0.20 12.94"}, "run_times": ["relaxations with the learned potential PET-MAD, which propose the guest's sites, 3 runs (128 to 204 atoms): 57 to 353 s each on 16 vCPUs (AMD EPYC).", "r²SCAN relaxation, 2 runs (128 atoms): 86 to 117 s each on 8 vCPUs (AMD EPYC).", "r²SCAN single point, with a search for lower electronic states, in the DFT code, 3 runs (128 to 204 atoms): 30 to 73 s each on one H200.", "r²SCAN single point, with a search for lower electronic states, in the DFT code, 8 runs (128 to 204 atoms): 253 to 1,508 s each on 16 vCPUs (AMD EPYC, Intel Xeon).", "PBEsol stresses of the perfect crystal, for its lattice, in the DFT code (2 atoms): 5 s on 16 vCPUs (AMD EPYC).", "PBEsol single point, with a search for lower electronic states, in the DFT code (128 atoms): 19 s on one H100.", "PBEsol single point, with a search for lower electronic states, in the DFT code, 4 runs (128 to 204 atoms): 56 to 668 s each on 16 vCPUs (AMD EPYC, Intel Xeon).", "RPBE stresses of the perfect crystal, for its lattice, in the DFT code (2 atoms): 7 s on 16 vCPUs (AMD EPYC).", "RPBE single point, with a search for lower electronic states, in the DFT code, 3 runs (128 to 204 atoms): 24 to 34 s each on one H200.", "RPBE single point, with a search for lower electronic states, in the DFT code, 4 runs (128 to 204 atoms): 88 to 679 s each on 16 vCPUs (AMD EPYC, Intel Xeon).", "r²SCAN relaxation, 2 runs (204 atoms): 14 s each on one H200.", "r²SCAN relaxation, 16 runs (204 atoms): 92 to 766 s each on 16 vCPUs (AMD EPYC, Intel Xeon, Intel Xeon 6975P-C).", "PBEsol single point, with a search for lower electronic states, in the DFT code, 2 runs (204 atoms): 28 s each on one H200.", "r²SCAN single point, with a search for lower electronic states, in the DFT code, 2 runs (204 atoms): 778 to 2,269 s each on 32 vCPUs (Intel Xeon)."]}